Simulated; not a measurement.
{"formula": "CaZnOS", "space_group": "Pnma", "property": "Bader charges", "method": {"name": "r²SCAN, with Bader's analysis of the density", "program": "our DFT code", "known_error": "In our tests on over 100 crystals, our DFT code's and VASP's mean charges of an element differed by 0.01 e in the median, and by about 0.3 e at most, in perchlorates, where our DFT code's match a calculation with all the electrons."}, "notes": ["A Bader charge is not an oxidation state: in a salt it's usually smaller, and in an alloy it also counts how the atoms share the space.", "Our own script averages the atoms' charges, and gives any maximum of the density on a bond between two like atoms of a non-metal or metalloid to those atoms.", "The remaining notes are on the crystal's structure and ground state.", "The gap in r²SCAN is typically 20 to 30% too narrow, by our tests."], "values": {"mean_charges_e": {"Ca": 1.55, "Zn": 1.11, "O": -1.37, "S": -1.3}, "mean_basin_volumes_Å3": {"Ca": 12.9, "Zn": 12.2, "O": 15.8, "S": 29.5}}, "structure": {"cell": {"a": 5.711, "b": 3.749, "c": 13.141}, "sites": [["Ca", "4c", 0.2479, 0.25, 0.0919], ["Zn", "4c", 0.1608, 0.25, 0.8143], ["O", "4c", 0.3143, 0.25, 0.6849], ["S", "4c", 0.2429, 0.25, 0.4171]], "relaxed_in": "r²SCAN", "starting_structure": "a calculated one from the Open Quantum Materials Database"}, "ground_state": {"method": "r²SCAN", "program": "our DFT code", "energy_above_hull_meV_per_atom": 24, "magnetic_order": "none"}, "notes_on_the_results": {"notes": ["The remaining notes are on the crystal's structure and ground state.", "Another structure of this formula, one from the Materials Project in space group P6_3mc, lies 19 meV per atom below the crystal."]}, "run_times": {"this_property": ["Our DFT code, r²SCAN single point with Bader charges (16 atoms, 140 k-points): 22 s on 4 vCPUs (AMD EPYC)."]}}